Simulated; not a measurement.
{"formula": "BiClF8", "space_group": "P-1", "property": "effective masses", "method": {"name": "r²SCAN+rVV10 without spin–orbit coupling or phonons, as the bare bands' conductivity masses, averaged over each edge's carriers at 300 K", "program": "The DFT code and BoltzTraP2 26.3.1"}, "notes": ["A carrier's mass is the harmonic mean over directions.", "The distance to the next band is the least at one k-point, among the states within 0.1 eV of the edge.", "A density-of-states mass gives the effective density of states at 300 K, and can lie under the conductivity mass where a band isn't parabolic.", "Spin–orbit coupling on its heavy atoms can change the masses markedly.", "Coordinates of k are in the reciprocal axes of the conventional cell.", "The remaining notes are on the crystal's structure and ground state.", "In a crystal of molecules, the gap in r²SCAN+rVV10 was typically 35 to 45% narrower than by G₀W₀ in our tests."], "caution": "Some of these results are doubtful; see the notes after them.", "structure": {"cell": {"a": 4.977, "b": 5.603, "c": 10.433, "alpha": 91.2, "beta": 96.14, "gamma": 93.53}, "sites": [["Bi", "1a", 0, 0, 0], ["Bi", "1b", 0, 0, 0.5], ["Cl", "2i", 0.4292, 0.4003, 0.253], ["F", "2i", 0.1103, 0.7134, 0.4099], ["F", "2i", 0.1205, 0.2167, 0.3565], ["F", "2i", 0.1825, 0.8345, 0.1476], ["F", "2i", 0.1908, 0.3238, 0.0669], ["F", "2i", 0.2971, 0.9395, 0.8936], ["F", "2i", 0.3579, 0.0431, 0.605], ["F", "2i", 0.3572, 0.4623, 0.8274], ["F", "2i", 0.3993, 0.5459, 0.6103]], "relaxed_in": "r²SCAN+rVV10", "starting_structure": "a measured one from the Crystallography Open Database"}, "values": {"electron_mass_mₑ": 2.1, "electron_masses_by_direction_mₑ": {"at 24° from [11−1]": 1.4, "at 12° from [1−10]": 1.9, "at 14° from [111]": 6.2}, "electron_density_of_states_mass_mₑ": 2.5, "effective_density_of_conduction_states_at_300_K_per_cm3": 1e+20, "conduction_bottom_at": "Γ", "distance_to_the_next_conduction_band_eV": 0.01, "hole_mass_mₑ": 22, "hole_masses_by_direction_mₑ": {"at 23° from [1−1−1]": 14, "at 11° from [1−11]": 20, "at 5° from [110]": 47}, "hole_density_of_states_mass_mₑ": 18, "effective_density_of_valence_states_at_300_K_per_cm3": 2e+21, "valence_top_at": "near k = (0.11, 0.14, 0.32)", "distance_to_the_next_valence_band_eV": 0.01}, "ground_state": {"method": "r²SCAN+rVV10", "program": "dft", "energy_above_hull_meV_per_atom": 0, "magnetic_order": "none"}, "notes_on_the_results": {"notes": ["The valence band comes within 0.02 eV of its top at Γ too.", "The remaining notes are on the crystal's structure and ground state.", "Its volume ends 6% smaller than in the measured structure from which it began. The calculation leaves out thermal and zero-point expansion.", "An estimate puts this formula's other structure higher. It rests on a stored DFT result in the DFT code's r²SCAN, shifted by a fit to the scale of the DFT code's r²SCAN+rVV10. Only the shift depends on a structure that a learned potential relaxed."], "on_the_method": {"known_error": "We have no test on crystals of molecules or on bands as narrow as its holes', whose masses depend strongly on the functional, and whose real carriers often hop as small polarons."}}, "run_times": {"this_property": ["r²SCAN+rVV10 single point with band energies, 5 runs (20 atoms, 32 k-points): from 9 s (bands at 102 k-points) to 28 s (bands at 320 k-points) on 16 vCPUs (AMD EPYC), summing to 98 s.", "r²SCAN+rVV10 single point with band energies (20 atoms, 32 k-points, bands at 1 k-point): 12 s on 4 vCPUs (AMD EPYC).", "BoltzTraP2, band interpolation and Boltzmann transport (20 atoms, 4 bands, 514 irreducible k-points): 7 s on 4 vCPUs (AMD EPYC).", "Together these used 27 vCPU-minutes."]}}